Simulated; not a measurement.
{"material": "amorphous AlBO₃ on 4H-SiC", "family": "amorphous insulators on GaN and silicon carbide", "design": {"channel": "4H-SiC", "host": "Al", "guest": "B", "share": 0.5, "nitrogen": 0}, "what": "one periodic stack of amorphous AlBO₃ and 4H-SiC(0001), with two interfaces", "formula": "Al24B24C120H24O84Si120", "method": "Quenched from the melt with the learned potential PET-MAD, and partly relaxed in r²SCAN with the channel's inner planes held. The barriers use this stack's line-up, HSE06 edges for the channel, and dielectric-dependent PBE0 edges for the vibrating glass. The channel is two mirrored halves, whose backs are capped with hydrogen and face each other across a gap.", "check_against_measurements": {"summary": "Barriers for holes were compared with 18 photoemission values from three groups, mostly of simple oxides on GaN. A change of insulator within one group's values was 0.63 eV off, against 1.03 eV for predicting no change, but among the metal oxides alone it was hardly better than predicting no change. Barriers for electrons failed the same check (1.6 eV off, no better than no change), and oxynitrides, the interface's own dipole and the other properties are unchecked.", "properties": {"barrier for holes": {"bar": "missed, with an error in a change of 0.63 eV, where 0.5 was allowed and predicting no change gives 1.03", "least_change_taken_as_resolved": "0.65 eV"}}, "failed": {"barrier for electrons": "an error in a change of 1.63 eV, against a bar of 0.50 and 1.60 for predicting no change"}}, "known_limit": "Against 12 measured cases on GaN and SiC, ten of this method's conduction edges were within about 0.8 eV, as often high as low. MgO's was about 3 eV too low, and that of an oxide of Al and Ti 1.5 eV too high. So a change in the barrier for electrons between insulators was no better than predicting none.", "caveats": ["By our own rule, a cell is partly crystallised if its cations' strongest Bragg peak is over half a perfect crystal's. Glassy ones have 0.15 to 0.4 of it, and some lie between.", "The hybrid's gaps of these glasses can miss those of real films by about 2 eV either way. Silica's is 9.9 eV against a measured 8.9 (Afanas'ev and Stesmans, 2000), and MgO's barriers on GaN are 2.3 eV for holes and 0.1 for electrons, against a measured 1.2 and 2.8 (Supardan and colleagues, 2019)."], "against_photoemission": "This very pair wasn't compared. In the check's Al₂O₃ on 4H-SiC, the insulator's conduction edge over the channel's valence edge is 0.82 eV below one group's measured value, and the barrier for holes is 0.71 eV above one group's measured value. In the check's Al₂Hf₂O₇ on 4H-SiC, the insulator's conduction edge over the channel's valence edge is 0.24 eV below one group's measured value, and the barrier for holes is 1.01 eV above one group's measured value. This design may miss by another amount.", "quench_ps": 13.8, "partly_crystallised": false, "strongest_bragg_peak_of_the_cations": 0.139, "barriers_ev": {"electrons": 1.72, "holes": 3.623}, "r2scan_gap_at_one_k_point_ev": 2.66, "largest_force_left_ev_angstrom": 0.079, "structure_from_learned_potential": {"lattice_angstrom": [[9.228, 5.328, 0.0], [-9.228, 5.328, 0.0], [0.0, 0.0, 46.65]], "sites_fractional": [["Si", 0.9998, 0.5107, 0.5873], ["Si", 0.172, 0.8434, 0.5875], ["Si", 0.0021, 0.0118, 0.5886], ["Si", 0.1663, 0.3344, 0.5874], ["Si", 0.3343, 0.6702, 0.5878], ["Si", 0.332, 0.165, 0.5867], ["Si", 0.501, 0.5005, 0.5906], ["Si", 0.6654, 0.8426, 0.5901], ["Si", 0.4997, 0.0028, 0.5853], ["Si", 0.6706, 0.3345, 0.5866], ["Si", 0.8346, 0.669, 0.5879], ["Si", 0.8307, 0.1727, 0.5859], ["C", 0.1682, 0.6735, 0.5743], ["C", 0.3344, 0.0034, 0.5722], ["C", 0.1682, 0.1703, 0.5733], ["C", 0.3346, 0.5011, 0.5753], ["C", 0.5002, 0.8352, 0.5735], ["C", 0.5014, 0.335, 0.5755], ["C", 0.6665, 0.6717, 0.5768], ["C", 0.8336, 0.0054, 0.5747], ["C", 0.6664, 0.1695, 0.5719], ["C", 0.8323, 0.5035, 0.5729], ["C", 0.0009, 0.8406, 0.5756], ["C", 0.0009, 0.3405, 0.5748], ["Si", 0.1671, 0.6682, 0.5337], ["Si", 0.3333, 0.0002, 0.5327], ["Si", 0.1667, 0.1669, 0.5333], ["Si", 0.334, 0.5, 0.5342], ["Si", 0.5002, 0.8332, 0.5336], ["Si", 0.5002, 0.3338, 0.5341], ["Si", 0.6661, 0.6676, 0.5348], ["Si", 0.833, 0.0004, 0.5339], ["Si", 0.6665, 0.1671, 0.5325], ["Si", 0.833, 0.5004, 0.5331], ["Si", 0.0001, 0.8349, 0.5342], ["Si", 0.0003, 0.3349, 0.5337], ["C", 0.1667, 0.5, 0.5201], ["C", 0.3333, 0.8333, 0.5201], ["C", 0.1667, 1.0, 0.5201], ["C", 0.3333, 0.3333, 0.5201], ["C", 0.5, 0.6667, 0.5201], ["C", 0.5, 0.1667, 0.5201], ["C", 0.6667, 0.5, 0.5201], ["C", 0.8333, 0.8333, 0.5201], ["C", 0.6667, 1.0, 0.5201], ["C", 0.8333, 0.3333, 0.5201], ["C", 0.0, 0.6667, 0.5201], ["C", 0.0, 0.1667, 0.5201], ["Si", 0.1667, 0.5, 0.4795], ["Si", 0.3333, 0.8333, 0.4795], ["Si", 0.1667, 1.0, 0.4795], ["Si", 0.3333, 0.3333, 0.4795], ["Si", 0.5, 0.6667, 0.4795], ["Si", 0.5, 0.1667, 0.4795], ["Si", 0.6667, 0.5, 0.4795], ["Si", 0.8333, 0.8333, 0.4795], ["Si", 0.6667, 1.0, 0.4795], ["Si", 0.8333, 0.3333, 0.4795], ["Si", 0.0, 0.6667, 0.4795], ["Si", 0.0, 0.1667, 0.4795], ["C", 0.1667, 0.6667, 0.466], ["C", 0.3333, 0.0, 0.466], ["C", 0.1667, 0.1667, 0.466], ["C", 0.3333, 0.5, 0.466], ["C", 0.5, 0.8333, 0.466], ["C", 0.5, 0.3333, 0.466], ["C", 0.6667, 0.6667, 0.466], ["C", 0.8333, 0.0, 0.466], ["C", 0.6667, 0.1667, 0.466], ["C", 0.8333, 0.5, 0.466], ["C", 0.0, 0.8333, 0.466], ["C", 0.0, 0.3333, 0.466], ["Si", 0.1667, 0.6667, 0.4255], ["Si", 0.3333, 0.0, 0.4255], ["Si", 0.1667, 0.1667, 0.4255], ["Si", 0.3333, 0.5, 0.4255], ["Si", 0.5, 0.8333, 0.4255], ["Si", 0.5, 0.3333, 0.4255], ["Si", 0.6667, 0.6667, 0.4255], ["Si", 0.8333, 0.0, 0.4255], ["Si", 0.6667, 0.1667, 0.4255], ["Si", 0.8333, 0.5, 0.4255], ["Si", 0.0, 0.8333, 0.4255], ["Si", 0.0, 0.3333, 0.4255], ["C", 1.0, 0.5, 0.4121], ["C", 0.1667, 0.8333, 0.4121], ["C", 0.0, 0.0, 0.4121], ["C", 0.1667, 0.3333, 0.4121], ["C", 0.3333, 0.6667, 0.4121], ["C", 0.3333, 0.1667, 0.4121], ["C", 0.5, 0.5, 0.4121], ["C", 0.6667, 0.8333, 0.4121], ["C", 0.5, 1.0, 0.4121], ["C", 0.6667, 0.3333, 0.4121], ["C", 0.8333, 0.6667, 0.4121], ["C", 0.8333, 0.1667, 0.4121], ["Si", 1.0, 0.5, 0.3715], ["Si", 0.1667, 0.8333, 0.3715], ["Si", 0.0, 0.0, 0.3715], ["Si", 0.1667, 0.3333, 0.3715], ["Si", 0.3333, 0.6667, 0.3715], ["Si", 0.3333, 0.1667, 0.3715], ["Si", 0.5, 0.5, 0.3715], ["Si", 0.6667, 0.8333, 0.3715], ["Si", 0.5, 1.0, 0.3715], ["Si", 0.6667, 0.3333, 0.3715], ["Si", 0.8333, 0.6667, 0.3715], ["Si", 0.8333, 0.1667, 0.3715], ["C", 0.1667, 0.6667, 0.358], ["C", 0.3333, 0.0, 0.358], ["C", 0.1667, 0.1667, 0.358], ["C", 0.3333, 0.5, 0.358], ["C", 0.5, 0.8333, 0.358], ["C", 0.5, 0.3333, 0.358], ["C", 0.6667, 0.6667, 0.358], ["C", 0.8333, 0.0, 0.358], ["C", 0.6667, 0.1667, 0.358], ["C", 0.8333, 0.5, 0.358], ["C", 0.0, 0.8333, 0.358], ["C", 0.0, 0.3333, 0.358], ["H", 0.1667, 0.6667, 0.3351], ["H", 0.3333, 0.0, 0.3351], ["H", 0.1667, 0.1667, 0.3351], ["H", 0.3333, 0.5, 0.3351], ["H", 0.5, 0.8333, 0.3351], ["H", 0.5, 0.3333, 0.3351], ["H", 0.6667, 0.6667, 0.3351], ["H", 0.8333, 0.0, 0.3351], ["H", 0.6667, 0.1667, 0.3351], ["H", 0.8333, 0.5, 0.3351], ["H", 0.0, 0.8333, 0.3351], ["H", 0.0, 0.3333, 0.3351], ["Si", 0.0079, 0.5055, 0.0005], ["Si", 0.1695, 0.8382, 0.0026], ["Si", 0.9984, 0.0003, 0.9979], ["Si", 0.1677, 0.334, 0.9987], ["Si", 0.3311, 0.6671, 0.0026], ["Si", 0.3329, 0.1755, 0.9986], ["Si", 0.5011, 0.5067, 0.0018], ["Si", 0.6619, 0.8315, 0.999], ["Si", 0.4973, 0.0035, 0.0012], ["Si", 0.6671, 0.3396, 0.0024], ["Si", 0.8349, 0.6717, 0.9986], ["Si", 0.8302, 0.1698, 0.9974], ["C", 0.1683, 0.6708, 0.0153], ["C", 0.3342, 0.0084, 0.0137], ["C", 0.1638, 0.1668, 0.0127], ["C", 0.3319, 0.5012, 0.0146], ["C", 0.4981, 0.8359, 0.0137], ["C", 0.4996, 0.3383, 0.0141], ["C", 0.6691, 0.67, 0.0138], ["C", 0.8307, 0.0017, 0.0113], ["C", 0.666, 0.17, 0.0133], ["C", 0.8382, 0.5055, 0.0127], ["C", 0.0, 0.8359, 0.0134], ["C", 0.9996, 0.3338, 0.0122], ["Si", 0.1667, 0.667, 0.055], ["Si", 0.3335, 0.0022, 0.0541], ["Si", 0.1658, 0.1663, 0.0533], ["Si", 0.3328, 0.4997, 0.0545], ["Si", 0.5, 0.8338, 0.0542], ["Si", 0.4993, 0.3339, 0.0543], ["Si", 0.6676, 0.6675, 0.054], ["Si", 0.8332, 0.0006, 0.0528], ["Si", 0.667, 0.1671, 0.054], ["Si", 0.8347, 0.5016, 0.0537], ["Si", 0.9995, 0.8339, 0.0538], ["Si", 0.9998, 0.3327, 0.0532], ["C", 0.1667, 0.5, 0.0674], ["C", 0.3333, 0.8333, 0.0674], ["C", 0.1667, 1.0, 0.0674], ["C", 0.3333, 0.3333, 0.0674], ["C", 0.5, 0.6667, 0.0674], ["C", 0.5, 0.1667, 0.0674], ["C", 0.6667, 0.5, 0.0674], ["C", 0.8333, 0.8333, 0.0674], ["C", 0.6667, 1.0, 0.0674], ["C", 0.8333, 0.3333, 0.0674], ["C", 0.0, 0.6667, 0.0674], ["C", 0.0, 0.1667, 0.0674], ["Si", 0.1667, 0.5, 0.1079], ["Si", 0.3333, 0.8333, 0.1079], ["Si", 0.1667, 1.0, 0.1079], ["Si", 0.3333, 0.3333, 0.1079], ["Si", 0.5, 0.6667, 0.1079], ["Si", 0.5, 0.1667, 0.1079], ["Si", 0.6667, 0.5, 0.1079], ["Si", 0.8333, 0.8333, 0.1079], ["Si", 0.6667, 1.0, 0.1079], ["Si", 0.8333, 0.3333, 0.1079], ["Si", 0.0, 0.6667, 0.1079], ["Si", 0.0, 0.1667, 0.1079], ["C", 0.1667, 0.6667, 0.1215], ["C", 0.3333, 0.0, 0.1215], ["C", 0.1667, 0.1667, 0.1215], ["C", 0.3333, 0.5, 0.1215], ["C", 0.5, 0.8333, 0.1215], ["C", 0.5, 0.3333, 0.1215], ["C", 0.6667, 0.6667, 0.1215], ["C", 0.8333, 0.0, 0.1215], ["C", 0.6667, 0.1667, 0.1215], ["C", 0.8333, 0.5, 0.1215], ["C", 0.0, 0.8333, 0.1215], ["C", 0.0, 0.3333, 0.1215], ["Si", 0.1667, 0.6667, 0.1619], ["Si", 0.3333, 0.0, 0.1619], ["Si", 0.1667, 0.1667, 0.1619], ["Si", 0.3333, 0.5, 0.1619], ["Si", 0.5, 0.8333, 0.1619], ["Si", 0.5, 0.3333, 0.1619], ["Si", 0.6667, 0.6667, 0.1619], ["Si", 0.8333, 0.0, 0.1619], ["Si", 0.6667, 0.1667, 0.1619], ["Si", 0.8333, 0.5, 0.1619], ["Si", 0.0, 0.8333, 0.1619], ["Si", 0.0, 0.3333, 0.1619], ["C", 1.0, 0.5, 0.1753], ["C", 0.1667, 0.8333, 0.1753], ["C", 0.0, 0.0, 0.1753], ["C", 0.1667, 0.3333, 0.1753], ["C", 0.3333, 0.6667, 0.1753], ["C", 0.3333, 0.1667, 0.1753], ["C", 0.5, 0.5, 0.1753], ["C", 0.6667, 0.8333, 0.1753], ["C", 0.5, 1.0, 0.1753], ["C", 0.6667, 0.3333, 0.1753], ["C", 0.8333, 0.6667, 0.1753], ["C", 0.8333, 0.1667, 0.1753], ["Si", 1.0, 0.5, 0.2159], ["Si", 0.1667, 0.8333, 0.2159], ["Si", 0.0, 0.0, 0.2159], ["Si", 0.1667, 0.3333, 0.2159], ["Si", 0.3333, 0.6667, 0.2159], ["Si", 0.3333, 0.1667, 0.2159], ["Si", 0.5, 0.5, 0.2159], ["Si", 0.6667, 0.8333, 0.2159], ["Si", 0.5, 1.0, 0.2159], ["Si", 0.6667, 0.3333, 0.2159], ["Si", 0.8333, 0.6667, 0.2159], ["Si", 0.8333, 0.1667, 0.2159], ["C", 0.1667, 0.6667, 0.2294], ["C", 0.3333, 0.0, 0.2294], ["C", 0.1667, 0.1667, 0.2294], ["C", 0.3333, 0.5, 0.2294], ["C", 0.5, 0.8333, 0.2294], ["C", 0.5, 0.3333, 0.2294], ["C", 0.6667, 0.6667, 0.2294], ["C", 0.8333, 0.0, 0.2294], ["C", 0.6667, 0.1667, 0.2294], ["C", 0.8333, 0.5, 0.2294], ["C", 0.0, 0.8333, 0.2294], ["C", 0.0, 0.3333, 0.2294], ["H", 0.1667, 0.6667, 0.2523], ["H", 0.3333, 0.0, 0.2523], ["H", 0.1667, 0.1667, 0.2523], ["H", 0.3333, 0.5, 0.2523], ["H", 0.5, 0.8333, 0.2523], ["H", 0.5, 0.3333, 0.2523], ["H", 0.6667, 0.6667, 0.2523], ["H", 0.8333, 0.0, 0.2523], ["H", 0.6667, 0.1667, 0.2523], ["H", 0.8333, 0.5, 0.2523], ["H", 0.0, 0.8333, 0.2523], ["H", 0.0, 0.3333, 0.2523], ["O", 0.3658, 0.5, 0.9205], ["O", 0.3355, 0.3657, 0.7428], ["O", 0.2307, 0.8443, 0.8159], ["O", 0.8164, 0.3902, 0.7676], ["B", 0.4454, 0.7833, 0.7398], ["O", 0.6795, 0.1678, 0.6609], ["Al", 0.6273, 0.2445, 0.6909], ["O", 0.7848, 0.031, 0.7207], ["O", 0.7539, 0.2448, 0.7167], ["O", 0.4906, 0.5139, 0.9664], ["Al", 0.3494, 0.4958, 0.7099], ["O", 0.6057, 0.2263, 0.8217], ["B", 0.2743, 0.0074, 0.6355], ["O", 0.8468, 0.6549, 0.6226], ["B", 0.4228, 0.8464, 0.8656], ["O", 0.0487, 0.5269, 0.966], ["O", 0.3331, 0.6687, 0.6219], ["O", 0.3305, 0.9277, 0.9259], ["B", 0.4616, 0.983, 0.9384], ["Al", 0.4523, 0.2122, 0.7961], ["O", 0.9366, 0.5843, 0.8856], ["O", 0.5154, 0.6252, 0.7993], ["O", 0.1502, 0.3099, 0.6224], ["O", 0.4763, 0.8599, 0.6696], ["O", 0.1883, 0.8372, 0.9682], ["O", 0.785, 0.8645, 0.7753], ["B", 0.6752, 0.9263, 0.8483], ["O", 0.5133, 0.7721, 0.9149], ["Al", 0.4855, 0.6616, 0.9451], ["O", 0.0446, 0.1661, 0.8924], ["Al", 0.1847, 0.2055, 0.7246], ["O", 0.8169, 0.1764, 0.9629], ["Al", 0.4642, 0.4339, 0.6607], ["O", 0.0104, 0.8187, 0.7992], ["O", 0.1893, 0.8344, 0.766], ["B", 0.5657, 0.293, 0.9033], ["O", 0.0539, 0.0805, 0.7464], ["O", 0.0099, 0.0481, 0.6236], ["O", 0.5747, 0.0261, 0.9191], ["O", 0.6857, 0.2971, 0.9187], ["O", 0.5247, 0.5032, 0.6978], ["Al", 0.3472, 0.36, 0.9466], ["O", 0.8121, 0.3256, 0.8528], ["O", 0.3532, 0.519, 0.6706], ["O", 0.7596, 0.9931, 0.9112], ["O", 0.4047, 0.65, 0.7293], ["O", 0.052, 0.1909, 0.666], ["B", 0.9179, 0.5946, 0.6369], ["O", 0.4066, 0.8721, 0.7254], ["Al", 0.2824, 0.5756, 0.8977], ["Al", 0.8913, 0.9915, 0.8886], ["Al", 0.8743, 0.0185, 0.7519], ["O", 0.5028, 0.0127, 0.6196], ["O", 0.1181, 0.4216, 0.8804], ["Al", 0.6056, 0.8104, 0.7913], ["O", 0.5919, 0.4845, 0.7449], ["O", 0.613, 0.9024, 0.8228], ["B", 0.7852, 0.1513, 0.7291], ["O", 0.9922, 0.983, 0.9631], ["Al", 0.8376, 0.4851, 0.7364], ["O", 0.1951, 0.8923, 0.7143], ["Al", 0.3436, 0.9855, 0.7407], ["Al", 0.3512, 0.6756, 0.6581], ["B", 0.2283, 0.8802, 0.8435], ["Al", 0.0086, 0.7656, 0.8887], ["B", 0.1773, 0.5904, 0.9514], ["O", 0.1891, 0.3421, 0.9643], ["O", 0.7166, 0.5863, 0.8002], ["Al", 0.0411, 0.5597, 0.6834], ["O", 0.3304, 0.7088, 0.8704], ["B", 0.6336, 0.3484, 0.941], ["O", 0.6709, 0.3557, 0.9675], ["Al", 0.4628, 0.1406, 0.8481], ["B", 0.755, 0.2761, 0.8269], ["B", 0.1394, 0.8331, 0.7938], ["B", 0.8291, 0.2796, 0.7773], ["Al", 0.9304, 0.8317, 0.9411], ["O", 0.6923, 0.3246, 0.6219], ["O", 0.5164, 0.8413, 0.7646], ["O", 0.4194, 0.131, 0.7637], ["O", 0.6618, 0.8689, 0.6246], ["B", 0.6051, 0.9118, 0.9062], ["O", 0.3179, 0.6525, 0.9661], ["O", 0.4739, 0.391, 0.7876], ["O", 0.381, 0.9448, 0.8556], ["O", 0.8877, 0.6742, 0.7483], ["B", 0.73, 0.2329, 0.6345], ["O", 0.704, 0.4365, 0.7077], ["Al", 0.6012, 0.9714, 0.6441], ["O", 0.1925, 0.8741, 0.6225], ["O", 0.9179, 0.5921, 0.6654], ["B", 0.033, 0.2845, 0.8931], ["O", 0.5272, 0.3612, 0.9252], ["O", 0.9903, 0.5348, 0.6219], ["O", 0.8088, 0.9589, 0.8554], ["O", 0.5757, 0.9155, 0.8723], ["O", 0.6307, 0.8036, 0.9651], ["O", 0.8369, 0.682, 0.9637], ["O", 0.4904, 0.2799, 0.6696], ["O", 0.3152, 0.1371, 0.6216], ["B", 0.0677, 0.1815, 0.6372], ["B", 0.0752, 0.312, 0.6814], ["Al", 0.7681, 0.1574, 0.9272], ["O", 0.8323, 0.2555, 0.8059], ["B", 0.2017, 0.8606, 0.9399], ["O", 0.5033, 0.233, 0.8797], ["O", 0.4939, 0.0055, 0.9662], ["O", 0.156, 0.342, 0.7074], ["O", 0.34, 0.1432, 0.8254], ["O", 0.0794, 0.8185, 0.9248], ["Al", 0.3337, 0.8842, 0.6894], ["Al", 0.9379, 0.4303, 0.8788], ["Al", 0.0706, 0.7517, 0.7356], ["O", 0.018, 0.3926, 0.6741], ["O", 0.5025, 0.4868, 0.6253], ["O", 0.4529, 0.1026, 0.7039], ["O", 0.8397, 0.1793, 0.7591], ["O", 0.1846, 0.6115, 0.9235], ["O", 0.2727, 0.1772, 0.6971], ["O", 0.3422, 0.2035, 0.9641], ["Al", 0.8487, 0.7359, 0.7811], ["O", 0.1271, 0.8655, 0.8617], ["O", 0.9107, 0.2863, 0.9045], ["B", 0.5765, 0.5438, 0.7977], ["O", 0.8101, 0.1791, 0.6212], ["B", 0.3717, 0.1497, 0.684], ["O", 0.0142, 0.5749, 0.7207], ["B", 0.4586, 0.4086, 0.7577], ["B", 0.6071, 0.4778, 0.7157], ["O", 0.3066, 0.0124, 0.6641], ["O", 0.8963, 0.8402, 0.9025], ["O", 0.2199, 0.6953, 0.678]]}, "structure_after_r2scan": {"lattice_angstrom": [[9.228, 5.328, 0.0], [-9.228, 5.328, 0.0], [0.0, 0.0, 46.65]], "sites_fractional": [["Si", 0.9989, 0.5055, 0.5871], ["Si", 0.1698, 0.8374, 0.5867], ["Si", 0.0003, 0.0059, 0.5878], ["Si", 0.1647, 0.3293, 0.5873], ["Si", 0.3331, 0.6648, 0.5877], ["Si", 0.3301, 0.1597, 0.5867], ["Si", 0.4999, 0.4951, 0.5907], ["Si", 0.6645, 0.8376, 0.5896], ["Si", 0.4977, 0.9975, 0.5851], ["Si", 0.6692, 0.3296, 0.5867], ["Si", 0.8341, 0.6645, 0.588], ["Si", 0.8302, 0.1684, 0.5855], ["C", 0.1674, 0.6686, 0.5742], ["C", 0.3332, 0.9992, 0.5721], ["C", 0.1675, 0.1663, 0.5732], ["C", 0.3337, 0.4965, 0.5754], ["C", 0.4986, 0.8305, 0.5734], ["C", 0.4999, 0.3301, 0.5757], ["C", 0.6658, 0.6671, 0.5771], ["C", 0.8325, 0.0012, 0.5744], ["C", 0.6649, 0.165, 0.572], ["C", 0.8311, 0.499, 0.5731], ["C", 0.9993, 0.8356, 0.5753], ["C", 0.0003, 0.3366, 0.5747], ["Si", 0.167, 0.6673, 0.5336], ["Si", 0.3332, 0.9997, 0.5327], ["Si", 0.1669, 0.1665, 0.5333], ["Si", 0.3338, 0.4991, 0.5343], ["Si", 0.4998, 0.8324, 0.5335], ["Si", 0.4999, 0.3328, 0.5341], ["Si", 0.666, 0.6667, 0.5348], ["Si", 0.8327, 0.9997, 0.5337], ["Si", 0.6662, 0.1664, 0.5326], ["Si", 0.8327, 0.4996, 0.5332], ["Si", 0.9997, 0.834, 0.534], ["Si", 0.0002, 0.3343, 0.5337], ["C", 0.1667, 0.5, 0.5201], ["C", 0.3333, 0.8333, 0.5201], ["C", 0.1667, 1.0, 0.5201], ["C", 0.3333, 0.3333, 0.5201], ["C", 0.5, 0.6667, 0.5201], ["C", 0.5, 0.1667, 0.5201], ["C", 0.6667, 0.5, 0.5201], ["C", 0.8333, 0.8333, 0.5201], ["C", 0.6667, 1.0, 0.5201], ["C", 0.8333, 0.3333, 0.5201], ["C", 0.0, 0.6667, 0.5201], ["C", 0.0, 0.1667, 0.5201], ["Si", 0.1667, 0.5, 0.4795], ["Si", 0.3333, 0.8333, 0.4795], ["Si", 0.1667, 1.0, 0.4795], ["Si", 0.3333, 0.3333, 0.4795], ["Si", 0.5, 0.6667, 0.4795], ["Si", 0.5, 0.1667, 0.4795], ["Si", 0.6667, 0.5, 0.4795], ["Si", 0.8333, 0.8333, 0.4795], ["Si", 0.6667, 1.0, 0.4795], ["Si", 0.8333, 0.3333, 0.4795], ["Si", 0.0, 0.6667, 0.4795], ["Si", 0.0, 0.1667, 0.4795], ["C", 0.1667, 0.6667, 0.466], ["C", 0.3333, 0.0, 0.466], ["C", 0.1667, 0.1667, 0.466], ["C", 0.3333, 0.5, 0.466], ["C", 0.5, 0.8333, 0.466], ["C", 0.5, 0.3333, 0.466], ["C", 0.6667, 0.6667, 0.466], ["C", 0.8333, 0.0, 0.466], ["C", 0.6667, 0.1667, 0.466], ["C", 0.8333, 0.5, 0.466], ["C", 0.0, 0.8333, 0.466], ["C", 0.0, 0.3333, 0.466], ["Si", 0.1667, 0.6667, 0.4255], ["Si", 0.3333, 0.0, 0.4255], ["Si", 0.1667, 0.1667, 0.4255], ["Si", 0.3333, 0.5, 0.4255], ["Si", 0.5, 0.8333, 0.4255], ["Si", 0.5, 0.3333, 0.4255], ["Si", 0.6667, 0.6667, 0.4255], ["Si", 0.8333, 0.0, 0.4255], ["Si", 0.6667, 0.1667, 0.4255], ["Si", 0.8333, 0.5, 0.4255], ["Si", 0.0, 0.8333, 0.4255], ["Si", 0.0, 0.3333, 0.4255], ["C", 1.0, 0.5, 0.4121], ["C", 0.1667, 0.8333, 0.4121], ["C", 0.0, 0.0, 0.4121], ["C", 0.1667, 0.3333, 0.4121], ["C", 0.3333, 0.6667, 0.4121], ["C", 0.3333, 0.1667, 0.4121], ["C", 0.5, 0.5, 0.4121], ["C", 0.6667, 0.8333, 0.4121], ["C", 0.5, 1.0, 0.4121], ["C", 0.6667, 0.3333, 0.4121], ["C", 0.8333, 0.6667, 0.4121], ["C", 0.8333, 0.1667, 0.4121], ["Si", 1.0, 0.5, 0.3715], ["Si", 0.1667, 0.8333, 0.3715], ["Si", 0.0, 0.0, 0.3715], ["Si", 0.1667, 0.3333, 0.3715], ["Si", 0.3333, 0.6667, 0.3715], ["Si", 0.3333, 0.1667, 0.3715], ["Si", 0.5, 0.5, 0.3715], ["Si", 0.6667, 0.8333, 0.3715], ["Si", 0.5, 1.0, 0.3715], ["Si", 0.6667, 0.3333, 0.3715], ["Si", 0.8333, 0.6667, 0.3715], ["Si", 0.8333, 0.1667, 0.3715], ["C", 0.1667, 0.6667, 0.358], ["C", 0.3333, 0.0, 0.358], ["C", 0.1667, 0.1667, 0.358], ["C", 0.3333, 0.5, 0.358], ["C", 0.5, 0.8333, 0.358], ["C", 0.5, 0.3333, 0.358], ["C", 0.6667, 0.6667, 0.358], ["C", 0.8333, 0.0, 0.358], ["C", 0.6667, 0.1667, 0.358], ["C", 0.8333, 0.5, 0.358], ["C", 0.0, 0.8333, 0.358], ["C", 0.0, 0.3333, 0.358], ["H", 0.1667, 0.6667, 0.3351], ["H", 0.3333, 0.0, 0.3351], ["H", 0.1667, 0.1667, 0.3351], ["H", 0.3333, 0.5, 0.3351], ["H", 0.5, 0.8333, 0.3351], ["H", 0.5, 0.3333, 0.3351], ["H", 0.6667, 0.6667, 0.3351], ["H", 0.8333, 0.0, 0.3351], ["H", 0.6667, 0.1667, 0.3351], ["H", 0.8333, 0.5, 0.3351], ["H", 0.0, 0.8333, 0.3351], ["H", 0.0, 0.3333, 0.3351], ["Si", 0.0072, 0.502, 0.0004], ["Si", 0.1699, 0.835, 0.0026], ["Si", 0.9987, 0.9959, 0.9976], ["Si", 0.1665, 0.3303, 0.9992], ["Si", 0.331, 0.6636, 0.0023], ["Si", 0.3327, 0.171, 0.9987], ["Si", 0.5012, 0.5021, 0.0019], ["Si", 0.661, 0.8274, 0.9989], ["Si", 0.4978, 0.0012, 0.001], ["Si", 0.6681, 0.3364, 0.0021], ["Si", 0.8348, 0.6677, 0.9989], ["Si", 0.8307, 0.1654, 0.9976], ["C", 0.1683, 0.6677, 0.015], ["C", 0.3344, 0.0051, 0.0137], ["C", 0.1635, 0.1633, 0.0127], ["C", 0.3324, 0.4985, 0.0145], ["C", 0.4978, 0.8335, 0.0133], ["C", 0.5003, 0.3345, 0.0139], ["C", 0.6687, 0.6666, 0.0137], ["C", 0.831, 0.9977, 0.0111], ["C", 0.6665, 0.1671, 0.0131], ["C", 0.8381, 0.5022, 0.0127], ["C", 0.0007, 0.8328, 0.0133], ["C", 0.999, 0.3308, 0.0123], ["Si", 0.1668, 0.6665, 0.0548], ["Si", 0.3336, 0.0018, 0.0541], ["Si", 0.1655, 0.1654, 0.0533], ["Si", 0.3328, 0.4994, 0.0544], ["Si", 0.4996, 0.8333, 0.054], ["Si", 0.4994, 0.3332, 0.0542], ["Si", 0.6675, 0.6668, 0.054], ["Si", 0.8332, 0.9996, 0.0528], ["Si", 0.6669, 0.1666, 0.0538], ["Si", 0.8348, 0.501, 0.0538], ["Si", 0.9997, 0.8334, 0.0538], ["Si", 0.9996, 0.3321, 0.0533], ["C", 0.1667, 0.5, 0.0674], ["C", 0.3333, 0.8333, 0.0674], ["C", 0.1667, 1.0, 0.0674], ["C", 0.3333, 0.3333, 0.0674], ["C", 0.5, 0.6667, 0.0674], ["C", 0.5, 0.1667, 0.0674], ["C", 0.6667, 0.5, 0.0674], ["C", 0.8333, 0.8333, 0.0674], ["C", 0.6667, 1.0, 0.0674], ["C", 0.8333, 0.3333, 0.0674], ["C", 0.0, 0.6667, 0.0674], ["C", 0.0, 0.1667, 0.0674], ["Si", 0.1667, 0.5, 0.1079], ["Si", 0.3333, 0.8333, 0.1079], ["Si", 0.1667, 1.0, 0.1079], ["Si", 0.3333, 0.3333, 0.1079], ["Si", 0.5, 0.6667, 0.1079], ["Si", 0.5, 0.1667, 0.1079], ["Si", 0.6667, 0.5, 0.1079], ["Si", 0.8333, 0.8333, 0.1079], ["Si", 0.6667, 1.0, 0.1079], ["Si", 0.8333, 0.3333, 0.1079], ["Si", 0.0, 0.6667, 0.1079], ["Si", 0.0, 0.1667, 0.1079], ["C", 0.1667, 0.6667, 0.1215], ["C", 0.3333, 0.0, 0.1215], ["C", 0.1667, 0.1667, 0.1215], ["C", 0.3333, 0.5, 0.1215], ["C", 0.5, 0.8333, 0.1215], ["C", 0.5, 0.3333, 0.1215], ["C", 0.6667, 0.6667, 0.1215], ["C", 0.8333, 0.0, 0.1215], ["C", 0.6667, 0.1667, 0.1215], ["C", 0.8333, 0.5, 0.1215], ["C", 0.0, 0.8333, 0.1215], ["C", 0.0, 0.3333, 0.1215], ["Si", 0.1667, 0.6667, 0.1619], ["Si", 0.3333, 0.0, 0.1619], ["Si", 0.1667, 0.1667, 0.1619], ["Si", 0.3333, 0.5, 0.1619], ["Si", 0.5, 0.8333, 0.1619], ["Si", 0.5, 0.3333, 0.1619], ["Si", 0.6667, 0.6667, 0.1619], ["Si", 0.8333, 0.0, 0.1619], ["Si", 0.6667, 0.1667, 0.1619], ["Si", 0.8333, 0.5, 0.1619], ["Si", 0.0, 0.8333, 0.1619], ["Si", 0.0, 0.3333, 0.1619], ["C", 1.0, 0.5, 0.1753], ["C", 0.1667, 0.8333, 0.1753], ["C", 0.0, 0.0, 0.1753], ["C", 0.1667, 0.3333, 0.1753], ["C", 0.3333, 0.6667, 0.1753], ["C", 0.3333, 0.1667, 0.1753], ["C", 0.5, 0.5, 0.1753], ["C", 0.6667, 0.8333, 0.1753], ["C", 0.5, 1.0, 0.1753], ["C", 0.6667, 0.3333, 0.1753], ["C", 0.8333, 0.6667, 0.1753], ["C", 0.8333, 0.1667, 0.1753], ["Si", 1.0, 0.5, 0.2159], ["Si", 0.1667, 0.8333, 0.2159], ["Si", 0.0, 0.0, 0.2159], ["Si", 0.1667, 0.3333, 0.2159], ["Si", 0.3333, 0.6667, 0.2159], ["Si", 0.3333, 0.1667, 0.2159], ["Si", 0.5, 0.5, 0.2159], ["Si", 0.6667, 0.8333, 0.2159], ["Si", 0.5, 1.0, 0.2159], ["Si", 0.6667, 0.3333, 0.2159], ["Si", 0.8333, 0.6667, 0.2159], ["Si", 0.8333, 0.1667, 0.2159], ["C", 0.1667, 0.6667, 0.2294], ["C", 0.3333, 0.0, 0.2294], ["C", 0.1667, 0.1667, 0.2294], ["C", 0.3333, 0.5, 0.2294], ["C", 0.5, 0.8333, 0.2294], ["C", 0.5, 0.3333, 0.2294], ["C", 0.6667, 0.6667, 0.2294], ["C", 0.8333, 0.0, 0.2294], ["C", 0.6667, 0.1667, 0.2294], ["C", 0.8333, 0.5, 0.2294], ["C", 0.0, 0.8333, 0.2294], ["C", 0.0, 0.3333, 0.2294], ["H", 0.1667, 0.6667, 0.2523], ["H", 0.3333, 0.0, 0.2523], ["H", 0.1667, 0.1667, 0.2523], ["H", 0.3333, 0.5, 0.2523], ["H", 0.5, 0.8333, 0.2523], ["H", 0.5, 0.3333, 0.2523], ["H", 0.6667, 0.6667, 0.2523], ["H", 0.8333, 0.0, 0.2523], ["H", 0.6667, 0.1667, 0.2523], ["H", 0.8333, 0.5, 0.2523], ["H", 0.0, 0.8333, 0.2523], ["H", 0.0, 0.3333, 0.2523], ["O", 0.363, 0.4794, 0.9202], ["O", 0.327, 0.3348, 0.7433], ["O", 0.2262, 0.8108, 0.816], ["O", 0.8125, 0.3565, 0.7661], ["B", 0.4376, 0.7564, 0.7399], ["O", 0.6732, 0.1509, 0.6601], ["Al", 0.6177, 0.2153, 0.6908], ["O", 0.7688, 0.9865, 0.7208], ["O", 0.7332, 0.1973, 0.7161], ["O", 0.489, 0.5032, 0.9662], ["Al", 0.3431, 0.4707, 0.7097], ["O", 0.6022, 0.1965, 0.8221], ["B", 0.2689, 0.9948, 0.635], ["O", 0.8476, 0.6487, 0.6228], ["B", 0.4239, 0.8197, 0.8655], ["O", 0.0477, 0.5209, 0.9658], ["O", 0.3315, 0.6584, 0.6219], ["O", 0.3324, 0.9025, 0.9256], ["B", 0.4638, 0.9669, 0.9385], ["Al", 0.4468, 0.179, 0.7969], ["O", 0.9309, 0.5577, 0.8859], ["O", 0.5077, 0.591, 0.7983], ["O", 0.1463, 0.3004, 0.6223], ["O", 0.4698, 0.8424, 0.6691], ["O", 0.1915, 0.8347, 0.9682], ["O", 0.776, 0.8298, 0.7756], ["B", 0.6719, 0.8963, 0.8482], ["O", 0.5192, 0.751, 0.9142], ["Al", 0.4852, 0.6488, 0.9454], ["O", 0.0452, 0.1427, 0.8905], ["Al", 0.1748, 0.1793, 0.7247], ["O", 0.8197, 0.1664, 0.9629], ["Al", 0.461, 0.4148, 0.6602], ["O", 0.0033, 0.7835, 0.8001], ["O", 0.1813, 0.8043, 0.7662], ["B", 0.5697, 0.2689, 0.9037], ["O", 0.043, 0.0505, 0.7458], ["O", 0.0073, 0.038, 0.6228], ["O", 0.5775, 0.003, 0.9196], ["O", 0.69, 0.2745, 0.9194], ["O", 0.5197, 0.4781, 0.6981], ["Al", 0.3404, 0.3486, 0.9476], ["O", 0.8146, 0.3023, 0.8518], ["O", 0.3498, 0.4998, 0.6707], ["O", 0.7634, 0.9743, 0.9107], ["O", 0.3962, 0.6225, 0.7296], ["O", 0.0495, 0.1751, 0.6655], ["B", 0.9154, 0.5849, 0.6367], ["O", 0.4016, 0.8469, 0.7252], ["Al", 0.2779, 0.5492, 0.8974], ["Al", 0.8916, 0.9681, 0.8877], ["Al", 0.8632, 0.9828, 0.7518], ["O", 0.4979, 0.0022, 0.6196], ["O", 0.1161, 0.3979, 0.8793], ["Al", 0.5961, 0.7765, 0.7911], ["O", 0.5826, 0.4504, 0.7451], ["O", 0.6052, 0.8651, 0.823], ["B", 0.7666, 0.1066, 0.7285], ["O", 0.9948, 0.9753, 0.9626], ["Al", 0.8322, 0.4609, 0.7367], ["O", 0.1876, 0.8663, 0.7146], ["Al", 0.3379, 0.9596, 0.7404], ["Al", 0.3472, 0.6566, 0.6579], ["B", 0.2254, 0.8479, 0.8436], ["Al", 0.0061, 0.7395, 0.8894], ["B", 0.1751, 0.5755, 0.9511], ["O", 0.185, 0.3361, 0.9646], ["O", 0.7087, 0.5515, 0.8005], ["Al", 0.0346, 0.5401, 0.6827], ["O", 0.3337, 0.6812, 0.8698], ["B", 0.6394, 0.3348, 0.9406], ["O", 0.6768, 0.3539, 0.9671], ["Al", 0.4605, 0.1108, 0.8489], ["B", 0.7527, 0.2477, 0.8265], ["B", 0.1331, 0.8001, 0.7942], ["B", 0.8206, 0.244, 0.7763], ["Al", 0.9349, 0.8215, 0.9414], ["O", 0.6889, 0.3153, 0.6221], ["O", 0.5092, 0.8131, 0.7648], ["O", 0.4134, 0.1012, 0.7641], ["O", 0.6601, 0.8613, 0.6241], ["B", 0.6085, 0.8916, 0.9063], ["O", 0.3169, 0.6442, 0.9654], ["O", 0.4663, 0.3565, 0.7878], ["O", 0.3782, 0.9147, 0.8555], ["O", 0.8802, 0.6455, 0.749], ["B", 0.7257, 0.2214, 0.634], ["O", 0.6966, 0.4051, 0.7082], ["Al", 0.5935, 0.9564, 0.6436], ["O", 0.188, 0.8631, 0.6219], ["O", 0.9128, 0.5768, 0.6655], ["B", 0.0322, 0.26, 0.8917], ["O", 0.5349, 0.345, 0.9239], ["O", 0.9893, 0.527, 0.6219], ["O", 0.8058, 0.9288, 0.8548], ["O", 0.5769, 0.8946, 0.872], ["O", 0.6266, 0.795, 0.9651], ["O", 0.838, 0.6748, 0.9639], ["O", 0.4822, 0.2574, 0.6699], ["O", 0.3106, 0.1263, 0.6219], ["B", 0.0652, 0.1699, 0.6365], ["B", 0.0691, 0.2921, 0.6815], ["Al", 0.7707, 0.138, 0.9276], ["O", 0.8255, 0.2236, 0.8051], ["B", 0.2039, 0.8458, 0.9399], ["O", 0.5072, 0.202, 0.8805], ["O", 0.4959, 0.0075, 0.9657], ["O", 0.1501, 0.3197, 0.7076], ["O", 0.336, 0.1101, 0.8262], ["O", 0.0809, 0.8005, 0.9248], ["Al", 0.3269, 0.863, 0.6889], ["Al", 0.9356, 0.406, 0.8785], ["Al", 0.0633, 0.7256, 0.7358], ["O", 0.0098, 0.3715, 0.6749], ["O", 0.5011, 0.4764, 0.6255], ["O", 0.4415, 0.0756, 0.7037], ["O", 0.8246, 0.1387, 0.7587], ["O", 0.1804, 0.5869, 0.9227], ["O", 0.2634, 0.1528, 0.6972], ["O", 0.3405, 0.1962, 0.964], ["Al", 0.8413, 0.7037, 0.7821], ["O", 0.1246, 0.8329, 0.8618], ["O", 0.91, 0.2608, 0.9035], ["B", 0.5687, 0.5093, 0.7976], ["O", 0.8103, 0.1737, 0.6209], ["B", 0.3618, 0.126, 0.6837], ["O", 0.0063, 0.5508, 0.7202], ["B", 0.4494, 0.3738, 0.7579], ["B", 0.5989, 0.4473, 0.7158], ["O", 0.298, 0.9931, 0.6638], ["O", 0.8974, 0.8194, 0.9024], ["O", 0.2141, 0.6742, 0.6775]]}, "definitions": "The barrier for holes is the channel's valence edge less the insulator's, and that for electrons is the insulator's conduction edge less the channel's. By our own rule, the glass's valence edge passes over one filled level for every 20 anions, which in oxides usually puts it 0.2 to 0.7 eV under the highest, and with nitrogen can put it further. Its conduction edge passes over up to as many empty levels that are spread over fewer than ten atoms.", "run_times": ["r²SCAN and HSE06 on the channel's crystal (8 atoms): 8 s on 16 vCPUs (Intel Xeon).", "melt, quench and vibrations of the glass with PET-MAD, 6 runs (130 atoms): 977 to 2,703 s each on 4 vCPUs (AMD EPYC, Intel Xeon).", "r²SCAN relaxation of the glass in the DFT code, 6 runs (130 atoms): 220 to 573 s each on 16 vCPUs (AMD EPYC, Intel Xeon).", "levels of the glass in the DFT code, once with HSE06 and twice with dielectric-dependent PBE0, 6 runs (130 atoms): 246 to 554 s each on 16 vCPUs (AMD EPYC, Intel Xeon).", "melt and quench of the insulator on the channel with PET-MAD, 10 runs (300 atoms): 1,374 to 2,639 s each on 16 vCPUs (AMD EPYC, Intel Xeon).", "r²SCAN relaxation of the stack in the DFT code, 10 runs (396 atoms): 157 to 481 s each on 16 vCPUs (AMD EPYC, Intel Xeon)."]}